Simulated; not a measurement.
{"series": "On ScF₃(100) at its sixfold site, one Sc atom takes one HCOO after another", "what_changes": "their number", "about": "These values are gathered from the members' own records, and the series may have further members that aren't given here. A pair of members is compared in the methods that have both. The methods disagree on it if two put it in opposite orders, each by more than any stated margin, and it's otherwise too close to tell if one is within that margin. Signs are counted likewise. A percentage is null where the mean size is within the margin. Agreement between methods doesn't show that they're right.", "quantities": [{"quantity": "the energy to take up the last ligand from its acid, in eV", "methods_and_checks": ["A model of a step in thermal atomic layer etching. Materials and reagents are varied systematically, so this pair needn't be a known or workable etch. Each value is the energy of its equation's right side less the left, so a large positive one is a very unfavourable step. What isn't in square brackets is a gas. Each gas is the one written molecule, though some would condense or form dimers, as those of Al and Ga do strongly. Plane-wave PAW DFT, with no zero-point terms. Learned potentials proposed the structures, r²SCAN+rVV10 converged them, and any other method is a single point on those. RPBE has no dispersion term, so can put a state that dispersion binds, as it does a large adsorbed molecule, far too high. This sort missed our check against the temperatures at which chlorosilanes and TiCl₄ begin to etch fluoride powders, which tests only an order. Over 17 cases, the energy of an atom's whole removal from one flat face in r²SCAN+rVV10 put 28 of 38 like pairs (74%) in the measured order, where the mark was 75% and chance gives 50%. Those cases rest on seven slabs, and no other ligand or sort of surface was tested. With two or more ligands on the atom, one search alone can miss a far lower form. "], "members": [{"member": "1", "note": "[surface] + HCOOH → [Sc with 1 HCOO] + HF. Its own record lists a doubt.", "r²SCAN+rVV10": -0.75, "HSE06-D3(BJ)": -0.73, "rev-vdW-DF2": -0.62, "RPBE": -0.24, "ωB97M-V": -0.82}, {"member": "2", "note": "[Sc with 1 HCOO] + HCOOH → [Sc with 2 HCOO] + HF. Its own record lists a doubt.", "r²SCAN+rVV10": -0.17, "HSE06-D3(BJ)": -0.07, "rev-vdW-DF2": 0.03, "RPBE": 0.64, "ωB97M-V": -0.19}, {"member": "3", "note": "[Sc with 2 HCOO] + HCOOH → [Sc with 3 HCOO] + HF. By a learned potential, the surface with 3 HCOO on its Sc atom and 3 F fewer is metastable by about 0.7 eV. Its own record lists a doubt.", "r²SCAN+rVV10": 0.09, "HSE06-D3(BJ)": 0.12, "rev-vdW-DF2": 0.2, "RPBE": 0.69, "ωB97M-V": 0.1}], "agreement": {"margin": 0.03, "all methods but RPBE": {"on_each_member's_sign": {"agree": 2, "disagree": 0, "too_close_to_tell": 1}, "on_each_pair's_order": {"agree": 3, "disagree": 0}}, "all methods": {"on_each_member's_sign": {"agree": 2, "disagree": 1}, "on_each_pair's_order": {"agree": 3, "disagree": 0}}, "HSE06-D3(BJ) against r²SCAN+rVV10": {"on_each_member's_sign": {"agree": 3, "disagree": 0}, "on_each_pair's_order": {"agree": 3, "disagree": 0}, "mean_difference": 0.05, "mean_absolute_difference_as_percent_of_the_mean_size": 14.9, "mean_absolute_difference_in_changes_between_members_as_percent_of_their_mean_size": 9.5}, "rev-vdW-DF2 against r²SCAN+rVV10": {"on_each_member's_sign": {"agree": 2, "disagree": 0, "too_close_to_tell": 1}, "on_each_pair's_order": {"agree": 3, "disagree": 0}, "mean_difference": 0.147, "mean_absolute_difference_as_percent_of_the_mean_size": 43.6, "mean_absolute_difference_in_changes_between_members_as_percent_of_their_mean_size": 10.7}, "ωB97M-V against r²SCAN+rVV10": {"on_each_member's_sign": {"agree": 3, "disagree": 0}, "on_each_pair's_order": {"agree": 3, "disagree": 0}, "mean_difference": -0.0267, "mean_absolute_difference_as_percent_of_the_mean_size": 9.9, "mean_absolute_difference_in_changes_between_members_as_percent_of_their_mean_size": 9.5}, "RPBE against r²SCAN+rVV10": {"on_each_member's_sign": {"agree": 2, "disagree": 1}, "on_each_pair's_order": {"agree": 3, "disagree": 0}, "mean_difference": 0.64, "mean_absolute_difference_as_percent_of_the_mean_size": 190.1, "mean_absolute_difference_in_changes_between_members_as_percent_of_their_mean_size": 35.7}}}, {"quantity": "the energy for the atom to leave with its ligands, in eV", "methods_and_checks": ["A model of a step in thermal atomic layer etching. Materials and reagents are varied systematically, so this pair needn't be a known or workable etch. Each value is the energy of its equation's right side less the left, so a large positive one is a very unfavourable step. What isn't in square brackets is a gas. Each gas is the one written molecule, though some would condense or form dimers, as those of Al and Ga do strongly. Plane-wave PAW DFT, with no zero-point terms. Learned potentials proposed the structures, r²SCAN+rVV10 converged them, and any other method is a single point on those. RPBE has no dispersion term, so can put a state that dispersion binds, as it does a large adsorbed molecule, far too high. This sort missed our check against the temperatures at which chlorosilanes and TiCl₄ begin to etch fluoride powders, which tests only an order. Over 17 cases, the energy of an atom's whole removal from one flat face in r²SCAN+rVV10 put 28 of 38 like pairs (74%) in the measured order, where the mark was 75% and chance gives 50%. Those cases rest on seven slabs, and no other ligand or sort of surface was tested. With two or more ligands on the atom, one search alone can miss a far lower form. "], "members": [{"member": "1", "note": "[Sc with 1 HCOO] → [vacancy] + ScF₂(HCOO). Its own record lists a doubt.", "r²SCAN+rVV10": 4.94, "HSE06-D3(BJ)": 5.43, "rev-vdW-DF2": 4.65, "RPBE": 4.24, "ωB97M-V": 5.04}, {"member": "2", "note": "[Sc with 2 HCOO] → [vacancy] + ScF(HCOO)₂. Its own record lists a doubt.", "r²SCAN+rVV10": 5.02, "HSE06-D3(BJ)": 5.41, "rev-vdW-DF2": 4.61, "RPBE": 3.71, "ωB97M-V": 5.12}, {"member": "3", "note": "[Sc with 3 HCOO] → [vacancy] + Sc(HCOO)₃. By a learned potential, the surface with 3 HCOO on its Sc atom and 3 F fewer is metastable by about 0.7 eV. Its own record lists a doubt.", "r²SCAN+rVV10": 5.02, "HSE06-D3(BJ)": 5.39, "rev-vdW-DF2": 4.59, "RPBE": 3.36, "ωB97M-V": 5.08}], "agreement": {"margin": 0.03, "all methods but RPBE": {"on_each_member's_sign": {"agree": 3, "disagree": 0}, "on_each_pair's_order": {"agree": 0, "disagree": 2, "too_close_to_tell": 1}}, "all methods": {"on_each_member's_sign": {"agree": 3, "disagree": 0}, "on_each_pair's_order": {"agree": 0, "disagree": 2, "too_close_to_tell": 1}}, "HSE06-D3(BJ) against r²SCAN+rVV10": {"on_each_member's_sign": {"agree": 3, "disagree": 0}, "on_each_pair's_order": {"agree": 0, "disagree": 1, "too_close_to_tell": 2}, "mean_difference": 0.417, "mean_absolute_difference_as_percent_of_the_mean_size": 8.3, "mean_absolute_difference_in_changes_between_members_as_percent_of_their_mean_size": 150.0}, "rev-vdW-DF2 against r²SCAN+rVV10": {"on_each_member's_sign": {"agree": 3, "disagree": 0}, "on_each_pair's_order": {"agree": 0, "disagree": 2, "too_close_to_tell": 1}, "mean_difference": -0.377, "mean_absolute_difference_as_percent_of_the_mean_size": 7.5, "mean_absolute_difference_in_changes_between_members_as_percent_of_their_mean_size": 175.0}, "ωB97M-V against r²SCAN+rVV10": {"on_each_member's_sign": {"agree": 3, "disagree": 0}, "on_each_pair's_order": {"agree": 2, "disagree": 0, "too_close_to_tell": 1}, "mean_difference": 0.0867, "mean_absolute_difference_as_percent_of_the_mean_size": 1.7, "mean_absolute_difference_in_changes_between_members_as_percent_of_their_mean_size": 50.0}, "RPBE against r²SCAN+rVV10": {"on_each_member's_sign": {"agree": 3, "disagree": 0}, "on_each_pair's_order": {"agree": 0, "disagree": 2, "too_close_to_tell": 1}, "mean_difference": -1.22, "mean_absolute_difference_as_percent_of_the_mean_size": 24.5, "mean_absolute_difference_in_changes_between_members_as_percent_of_their_mean_size": 1200.0}}}, {"quantity": "the energy of the whole removal from this site, in eV", "methods_and_checks": ["A model of a step in thermal atomic layer etching. Materials and reagents are varied systematically, so this pair needn't be a known or workable etch. Each value is the energy of its equation's right side less the left, so a large positive one is a very unfavourable step. What isn't in square brackets is a gas. Each gas is the one written molecule, though some would condense or form dimers, as those of Al and Ga do strongly. Plane-wave PAW DFT, with no zero-point terms. Learned potentials proposed the structures, r²SCAN+rVV10 converged them, and any other method is a single point on those. RPBE has no dispersion term, so can put a state that dispersion binds, as it does a large adsorbed molecule, far too high. This sort missed our check against the temperatures at which chlorosilanes and TiCl₄ begin to etch fluoride powders, which tests only an order. Over 17 cases, the energy of an atom's whole removal from one flat face in r²SCAN+rVV10 put 28 of 38 like pairs (74%) in the measured order, where the mark was 75% and chance gives 50%. Those cases rest on seven slabs, and no other ligand or sort of surface was tested. With two or more ligands on the atom, one search alone can miss a far lower form. "], "members": [{"member": "1", "note": "[surface] + HCOOH → [vacancy] + ScF₂(HCOO) + HF. Its own record lists a doubt.", "r²SCAN+rVV10": 4.19, "HSE06-D3(BJ)": 4.7, "rev-vdW-DF2": 4.03, "RPBE": 4.0, "ωB97M-V": 4.22}, {"member": "2", "note": "[surface] + 2 HCOOH → [vacancy] + ScF(HCOO)₂ + 2 HF. Its own record lists a doubt.", "r²SCAN+rVV10": 4.1, "HSE06-D3(BJ)": 4.61, "rev-vdW-DF2": 4.01, "RPBE": 4.11, "ωB97M-V": 4.12}, {"member": "3", "note": "[surface] + 3 HCOOH → [vacancy] + Sc(HCOO)₃ + 3 HF. Its own record lists a doubt.", "r²SCAN+rVV10": 4.19, "HSE06-D3(BJ)": 4.71, "rev-vdW-DF2": 4.2, "RPBE": 4.45, "ωB97M-V": 4.17}], "agreement": {"margin": 0.03, "all methods but RPBE": {"on_each_member's_sign": {"agree": 3, "disagree": 0}, "on_each_pair's_order": {"agree": 1, "disagree": 1, "too_close_to_tell": 1}}, "all methods": {"on_each_member's_sign": {"agree": 3, "disagree": 0}, "on_each_pair's_order": {"agree": 1, "disagree": 2}}, "HSE06-D3(BJ) against r²SCAN+rVV10": {"on_each_member's_sign": {"agree": 3, "disagree": 0}, "on_each_pair's_order": {"agree": 2, "disagree": 0, "too_close_to_tell": 1}, "mean_difference": 0.513, "mean_absolute_difference_as_percent_of_the_mean_size": 12.3, "mean_absolute_difference_in_changes_between_members_as_percent_of_their_mean_size": 11.1}, "rev-vdW-DF2 against r²SCAN+rVV10": {"on_each_member's_sign": {"agree": 3, "disagree": 0}, "on_each_pair's_order": {"agree": 1, "disagree": 0, "too_close_to_tell": 2}, "mean_difference": -0.08, "mean_absolute_difference_as_percent_of_the_mean_size": 2.1, "mean_absolute_difference_in_changes_between_members_as_percent_of_their_mean_size": 188.9}, "ωB97M-V against r²SCAN+rVV10": {"on_each_member's_sign": {"agree": 3, "disagree": 0}, "on_each_pair's_order": {"agree": 2, "disagree": 0, "too_close_to_tell": 1}, "mean_difference": 0.01, "mean_absolute_difference_as_percent_of_the_mean_size": 0.6, "mean_absolute_difference_in_changes_between_members_as_percent_of_their_mean_size": 55.6}, "RPBE against r²SCAN+rVV10": {"on_each_member's_sign": {"agree": 3, "disagree": 0}, "on_each_pair's_order": {"agree": 1, "disagree": 1, "too_close_to_tell": 1}, "mean_difference": 0.0267, "mean_absolute_difference_as_percent_of_the_mean_size": 3.7, "mean_absolute_difference_in_changes_between_members_as_percent_of_their_mean_size": 500.0}}}, {"quantity": "the energy of the whole removal from the bulk crystal, in eV", "methods_and_checks": ["A model of a step in thermal atomic layer etching. Materials and reagents are varied systematically, so this pair needn't be a known or workable etch. Each value is the energy of its equation's right side less the left, so a large positive one is a very unfavourable step. What isn't in square brackets is a gas. Each gas is the one written molecule, though some would condense or form dimers, as those of Al and Ga do strongly. Plane-wave PAW DFT, with no zero-point terms. Learned potentials proposed the structures, r²SCAN+rVV10 converged them, and any other method is a single point on those. RPBE has no dispersion term, so can put a state that dispersion binds, as it does a large adsorbed molecule, far too high. This sort missed our check against the temperatures at which chlorosilanes and TiCl₄ begin to etch fluoride powders, which tests only an order. Over 17 cases, the energy of an atom's whole removal from one flat face in r²SCAN+rVV10 put 28 of 38 like pairs (74%) in the measured order, where the mark was 75% and chance gives 50%. Those cases rest on seven slabs, and no other ligand or sort of surface was tested. With two or more ligands on the atom, one search alone can miss a far lower form. "], "members": [{"member": "1", "note": "[Sc's share of the crystal] + HCOOH → ScF₂(HCOO) + HF. Its own record lists a doubt.", "r²SCAN+rVV10": 3.38, "HSE06-D3(BJ)": 3.32, "rev-vdW-DF2": 2.95, "RPBE": 2.28, "ωB97M-V": 3.41}, {"member": "2", "note": "[Sc's share of the crystal] + 2 HCOOH → ScF(HCOO)₂ + 2 HF. Its own record lists a doubt.", "r²SCAN+rVV10": 3.29, "HSE06-D3(BJ)": 3.23, "rev-vdW-DF2": 2.94, "RPBE": 2.39, "ωB97M-V": 3.31}, {"member": "3", "note": "[Sc's share of the crystal] + 3 HCOOH → Sc(HCOO)₃ + 3 HF. Its own record lists a doubt.", "r²SCAN+rVV10": 3.38, "HSE06-D3(BJ)": 3.33, "rev-vdW-DF2": 3.12, "RPBE": 2.73, "ωB97M-V": 3.37}], "agreement": {"margin": 0.03, "all methods but RPBE": {"on_each_member's_sign": {"agree": 3, "disagree": 0}, "on_each_pair's_order": {"agree": 1, "disagree": 1, "too_close_to_tell": 1}}, "all methods": {"on_each_member's_sign": {"agree": 3, "disagree": 0}, "on_each_pair's_order": {"agree": 1, "disagree": 2}}, "HSE06-D3(BJ) against r²SCAN+rVV10": {"on_each_member's_sign": {"agree": 3, "disagree": 0}, "on_each_pair's_order": {"agree": 2, "disagree": 0, "too_close_to_tell": 1}, "mean_difference": -0.0567, "mean_absolute_difference_as_percent_of_the_mean_size": 1.7, "mean_absolute_difference_in_changes_between_members_as_percent_of_their_mean_size": 11.1}, "rev-vdW-DF2 against r²SCAN+rVV10": {"on_each_member's_sign": {"agree": 3, "disagree": 0}, "on_each_pair's_order": {"agree": 1, "disagree": 0, "too_close_to_tell": 2}, "mean_difference": -0.347, "mean_absolute_difference_as_percent_of_the_mean_size": 10.3, "mean_absolute_difference_in_changes_between_members_as_percent_of_their_mean_size": 188.9}, "ωB97M-V against r²SCAN+rVV10": {"on_each_member's_sign": {"agree": 3, "disagree": 0}, "on_each_pair's_order": {"agree": 2, "disagree": 0, "too_close_to_tell": 1}, "mean_difference": 0.0133, "mean_absolute_difference_as_percent_of_the_mean_size": 0.6, "mean_absolute_difference_in_changes_between_members_as_percent_of_their_mean_size": 44.4}, "RPBE against r²SCAN+rVV10": {"on_each_member's_sign": {"agree": 3, "disagree": 0}, "on_each_pair's_order": {"agree": 1, "disagree": 1, "too_close_to_tell": 1}, "mean_difference": -0.883, "mean_absolute_difference_as_percent_of_the_mean_size": 26.4, "mean_absolute_difference_in_changes_between_members_as_percent_of_their_mean_size": 500.0}}}]}